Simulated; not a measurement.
{"formula": "Rb2Pm2US6", "space_group": "C2/m", "property": "refractive index and optical absorption", "method": {"name": "r²SCAN+rVV10 by independent particles, moved to HSE06's gap, without excitons, local fields, phonons or spin–orbit coupling", "program": "Our DFT code (and our DFT code for the ground state's spin–orbit coupling)", "known_error": "We have no test on magnets or with 4f electrons held in the core, and in our tests on 54 other crystals with direct gaps over 1.2 eV, it missed the refractive index measured below the gap by 3% on average."}, "notes": ["Spin–orbit coupling, which is left out, splits a partly filled f shell, and may change the gap and this spectrum markedly.", "The onsets share the error of HSE06's gap. We have no test on such magnets, and in our tests on four magnetic dioxides of actinides HSE06 missed the measured gap by 0.3 eV on average.", "The remaining notes are on the crystal's structure and ground state.", "Pm is calculated as trivalent, with its 4f electrons held in the core, so their moment and levels are left out. Its PAW file is pslibrary's, regenerated with an added f projector that was set by agreement with VASP.", "A partly filled 5f shell has several states in r²SCAN, and a calculation can end in one that is up to 0.1 eV per atom above the lowest, with another gap and another ranking of the magnetic orders.", "The ground state's moments on uranium are the spins alone, without the orbital moments that spin–orbit coupling brings. The real moments on uranium, and their order, may be quite different, or they may vanish.", "r²SCAN puts the filled 5f levels of uranium too high and the empty ones too low, so the real gap may be much wider than r²SCAN's.", "With spin–orbit coupling a gap in r²SCAN+rVV10 is usually too narrow, so it needn't be nearer the real one than the gap without.", "r²SCAN+rVV10 can choose the wrong magnetic order, or give one to a crystal that really has none."], "caution": "Some of these results are doubtful; see the notes after them.", "structure": {"cell": {"a": 7.139, "b": 12.251, "c": 8.083, "beta": 107.28}, "sites": [["Rb", "4g", 0, 0.1701, 0], ["Pm", "4h", 0, 0.3347, 0.5], ["U", "2c", 0, 0, 0.5], ["S", "4i", 0.2563, 0, 0.3078], ["S", "8j", 0.2257, 0.162, 0.6912]], "relaxed_in": "r²SCAN+rVV10", "starting_structure": "a calculated one from the Alexandria database"}, "values": {"refractive_index_at_long_wavelengths": 2.05, "electronic_permittivity": 4.2, "refractive_index_at_589_nm": 2.12, "refractive_index_at_589_nm_by_polarisation": {"perpendicular to the ab plane": 2.0, "at 11° from a": 2.18, "at 11° from b": 2.18}, "birefringence_at_long_wavelengths": 0.152, "birefringence_at_589_nm": 0.183, "abbe_number": 18, "onset_of_direct_absorption_at_1_per_μm_eV": 2.88, "onset_above_band_gap_eV": 0.11, "onset_of_direct_absorption_at_10_per_μm_eV": 4.47, "direct_absorption_at_589_nm_per_μm": 0, "efficiency_of_an_ideal_solar_cell_0.5_μm_thick_by_direct_absorption_percent": 3.6}, "ground_state": {"method": "r²SCAN+rVV10", "program": "Our DFT code, and our DFT code for spin–orbit coupling", "energy_above_hull_meV_per_atom": 21, "magnetic_order_without_4f_moments": "antiferromagnetic", "kind_of_order_is_decided_in_this_method": false}, "notes_on_the_results": {"notes": ["Every transition is moved up by 1.83 eV, which makes the least direct gap 2.77 eV, as in HSE06. That is also its band gap.", "The transition across r²SCAN+rVV10's least direct gap is forbidden or nearly so: its Kane energy 2|p|²/m is under 0.01 eV. The first transition at that point whose mean Kane energy is 1 eV or more lies 2.37 eV higher.", "Some polarisation reaches 1 per μm at 2.80 eV, but from 2.95 to 3.14 eV none does, and only at 3.45 eV do they all. The first polarisation lies at 5° from b and the last at 43° from c, 84° apart. In between, the strongest absorption falls back to 0.15 per μm, at 2.98 eV.", "Up to 10 eV, the mean ε₂, smoothed by 0.1 eV, has peaks of 0.68 at 3.6 eV, 5.3 at 5.6 eV and 7.1 at 8.7 eV.", "The mean indices, the absorption, its onsets and the efficiency are from n and k averaged over the three principal polarisations, whose permittivities are the eigenvalues of the complex tensor. The electronic permittivity is the mean of those eigenvalues in the static limit, and so needn't be the mean index squared.", "Sunlight (AM1.5G) offers 3.3 mA/cm² above the band gap of 2.77 eV, of which a film 500 nm thick on a mirror, with no reflection at its front, absorbs 1.6. With only the radiative loss of a perfect absorber with that gap, a film's efficiency would be 3.6%. That is as uncertain as the absorption near the edge.", "The shift exceeds the gap that it corrects, so the strength of the absorption near the edge is uncertain. Where that absorption is strong, the index is uncertain too, even at long wavelengths. In a magnet one shift for all transitions is crude, and those within an ion's own shell, which colour many such crystals, are missing. With uranium, spin–orbit coupling could lower the edge by anything from almost nothing to about 1.2 eV, and no value from this spectrum is corrected for that. If p, d or f levels of uranium form a band edge, spin–orbit coupling mixes them, which can brighten a weak or forbidden transition, though not one that parity forbids, and can shrink the spread between polarisations. The 4f electrons of Pm are held in the core, so every transition from or to them is missing, and the real crystal can absorb light below these onsets. r²SCAN+rVV10 misplaces the f levels of uranium, so the transitions from or to them are unreliable.", "A weaker band lies below the main absorption, and the onset at 1 per μm may be either's.", "The remaining notes are on the crystal's structure and ground state.", "The magnetic order is undecided, since the lowest states are too close to rank with confidence.", "The earlier builds can't add it with PAW files that hold 4f electrons in the core. The runs started from the ground state's moments, but not from its filling of the f orbitals, and may have ended in another. The two runs' gaps are 0.88 eV with the coupling and 0.99 eV without it, and the gap that is given adds that change to the ground state's own. The run with the coupling was started afresh, and also from the state without it. The starts ended within 0.1 meV per atom of each other, and the first is given. The spins' common axis was held where it started, and another may be lower in energy."]}, "run_times": {"this_property": ["Our DFT code, HSE06 single point with band energies, 2 runs (22 atoms, 18 k-points, bands at 9 k-points, spin-polarised): 36 to 80 min each on 32 vCPUs (Intel Xeon).", "Our DFT code, PBEsol+U single point, 2 runs (22 atoms, 4 k-points, spin-polarised): 20 to 72 s each on 4 vCPUs (Intel Xeon).", "Our DFT code, PBEsol+U search for the lowest filling of the orbitals (22 atoms, 4 k-points, spin-polarised, light settings): 4.2 min on 4 vCPUs (Intel Xeon).", "Our DFT code, r²SCAN+rVV10 single point with independent-particle optics, 2 runs (22 atoms, 72 k-points, spin-polarised): 3.8 min (1 k-point for the optics, 79 empty bands) and 70 min (162 empty bands, k·p interpolation between the k-points) on 16 vCPUs (Intel Xeon).", "Together these used 82 vCPU-hours."]}}